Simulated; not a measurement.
{"formula": "MoTeSe", "space_group": "P6_3mc", "property": "spin–orbit splittings at the band edges", "method": {"name": "r²SCAN with spin–orbit coupling", "program": "dft", "known_error": "In our tests on 11 semiconductors with no atom heavier than tellurium, r²SCAN's split-off energies were typically 5% under the measured ones (in Carrier and Wei, arXiv:cond-mat/0403409), while its gaps are usually too narrow, and its spin splittings have had only one test against measurement (Sakano et al., arXiv:1205.3005)."}, "notes": ["The bands, and so the gap, were made self-consistent with spin–orbit coupling, with no atom moved.", "Coordinates of k are in the reciprocal axes of the conventional cell.", "The remaining notes are on the crystal's structure and ground state.", "Without spin–orbit coupling, a narrow gap in r²SCAN+rVV10 of a compound of Sb, Te, Hg or Tl can be too wide as well as too narrow."], "structure": {"cell": {"a": 3.422, "c": 13.589}, "sites": [["Mo", "2b", "1/3", "2/3", 0], ["Te", "2b", "1/3", "2/3", 0.3635], ["Se", "2b", "1/3", "2/3", 0.6179]], "relaxed_in": "r²SCAN+rVV10", "starting_structure": "a calculated one from the Open Quantum Materials Database"}, "values": {"r²SCAN_gap_without_the_coupling_eV": 0.82, "r²SCAN_gap_with_the_coupling_eV": 0.81, "valence_top_at": "Γ", "conduction_bottom_at": "near k = (0.19, 0.19, 0)", "valence_spin_splitting_meV": 0, "valence_spin_splitting_coefficient_α_eV_Å": 0.05, "conduction_spin_splitting_meV": 12}, "ground_state": {"method": "r²SCAN+rVV10", "program": "dft", "energy_above_hull_meV_per_atom": 24, "magnetic_order": "none"}, "notes_on_the_results": {"notes": ["Without the coupling, neither edge is a threefold level that lies clear of the other bands, so no split-off energy is given.", "Spins at the valence edge: the band's two branches lie within 1 meV of each other. Near Γ they part by 2αk, with a linear coefficient α of 0.05 eV Å across [0 0 1] and next to nothing along it. The spins circle round the point at right angles to k, in Rashba's pattern. Their component along any one axis makes up at most 50% of their squared length, with each direction of k weighted by its splitting squared. Rashba's pattern makes up 100% of the spins' squared length, with the same weights.", "Spins at the conduction edge: the band's two branches lie 12 meV apart. The edge is a valley away from the k-points at which time reversal makes them meet, so it has no linear coefficient."]}, "run_times": {"this_property": ["r²SCAN single point, 2 runs (6 atoms): 7 s (98 k-points) and 9 s (363 k-points) on 4 vCPUs (AMD EPYC).", "r²SCAN single point with band energies, 3 runs (6 atoms, 243 k-points): from 10 s (bands at 8 k-points) to 17 s (bands at 97 k-points) on 4 vCPUs (AMD EPYC), summing to 39 s.", "r²SCAN+SOC single point with band energies (6 atoms, 128 k-points, with a search for the band edges over many further k-points): 15 s on 16 vCPUs (AMD EPYC).", "Together these used 7.7 vCPU-minutes."]}}